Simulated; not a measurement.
{"formula": "LaAl12O19", "space_group": "P6_3mc", "property": "lattice thermal conductivity", "of": {"temperature_K": 300}, "method": {"name": "harmonic phonons by finite displacements in r²SCAN", "program": "Our DFT code for the forces and phonopy 4.13 for the interpolation, with our own scripts for the force constants and sums", "known_error": "In our tests of r²SCAN, 11 of 136 crystals with a measured structure had an imaginary mode, and in 7 crystals whose lowest mode was at 20i to 73i cm⁻¹, VASP's lay within 9 cm⁻¹ of it."}, "notes": ["Its magnetic state has less symmetry than its space group, as has any distortion that comes with it, which can split modes, and where it makes two kinds of one named point, the softer is listed.", "The electrons are smeared by 0.15 eV, which weakens any anomaly that comes from the Fermi surface.", "The k-points can move a metal's low modes far: in our tests a denser mesh raised one by half in one metal, and made a large imaginary one real in another.", "The spectrum is that of this magnetic state, and weak moments that the real metal lacks could hide an instability.", "The remaining notes are on the crystal's structure and ground state.", "Without a U, r²SCAN can turn an insulating oxide or halide with moments into a metal.", "r²SCAN can give a metal moments that are too large, or that the real one lacks, and can choose the wrong order."], "caution": "Some of these results are doubtful; see the notes after them.", "values": {"conductivity_W_per_m_K": null}, "structure": {"cell": {"a": 5.584, "c": 22.158}, "sites": [["La", "2b", "1/3", "2/3", -0.0001], ["Al", "2a", 0, 0, 0.0149], ["Al", "2a", 0, 0, 0.2513], ["Al", "2b", "1/3", "2/3", 0.2781], ["Al", "2b", "1/3", "2/3", 0.4416], ["Al", "2b", "1/3", "2/3", 0.5612], ["Al", "2b", "1/3", "2/3", 0.7244], ["Al", "6c", 0.1673, 0.8327, 0.8593], ["Al", "6c", 0.1692, 0.8308, 0.1438], ["O", "2a", 0, 0, 0.1019], ["O", "2a", 0, 0, 0.3968], ["O", "2b", "1/3", "2/3", 0.1956], ["O", "2b", "1/3", "2/3", 0.8069], ["O", "6c", 0.1545, 0.8455, 0.6985], ["O", "6c", 0.1557, 0.8443, 0.3023], ["O", "6c", 0.1815, 0.8185, 0.5022], ["O", "6c", 0.4968, 0.5032, 0.1028], ["O", "6c", 0.4969, 0.5031, 0.9002]], "relaxed_in": "r²SCAN", "starting_structure": "a calculated one from the Materials Project"}, "ground_state": {"method": "r²SCAN", "program": "our DFT code", "energy_above_hull_meV_per_atom": 68, "magnetic_order": "ferromagnetic", "kind_of_order_is_decided_in_this_method": false}, "notes_on_the_results": {"notes": ["No conductivity was calculated, since the Boltzmann equation needs every phonon to be real.", "The imaginary modes weren't calculated again with more k-points, although too few can make one where the bands are steep.", "There are imaginary modes at 4 of the 6 wavevectors that were calculated. The lowest calculated mode is 406i cm⁻¹ at M. It has 75% of its kinetic energy on O and 23% on Al, and moves the atoms mostly perpendicular to c. O moves furthest. So in r²SCAN the crystal would distort at 0 K, but that functional can invent such a mode in a magnetic metal. In our test it gave a stable ferromagnet (hcp Co) a mode of about 250i cm⁻¹ in two codes, where PBEsol has a real one at 266 cm⁻¹.", "The remaining notes are on the crystal's structure and ground state.", "The magnetic order is undecided, since the lowest states are too close to rank with confidence.", "A distortion to a lower symmetry strains the crystal by up to 0.6% and shifts atoms by up to 0.08 Å, which is averaged out in the structure that is given.", "The ground state's Fermi level lies about 0.8 eV above a gap of about 5.7 eV, with 2 electrons between them for every 64 atoms."]}, "run_times": {"this_property": ["Our DFT code, r²SCAN single point, 478 runs (spin-polarised): from 1.7 min (64 atoms, 96 k-points) to 8.0 min (128 atoms, 48 k-points) on 16 vCPUs (AMD EPYC), summing to 42 h.", "phonopy, phonon spectrum and thermal properties from given force constants (64 atoms): 9 s on 4 vCPUs (Intel Xeon).", "phonopy, phonon density of states from given force constants (64 atoms): 3 s on 4 vCPUs (Intel Xeon).", "Together these used 677 vCPU-hours."]}}